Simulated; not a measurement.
{"material": "amorphous Si₀.₈Hf₀.₂O₂ on monolayer MoS₂", "family": "amorphous insulators on monolayer channels", "design": {"channel": "MoS2", "host": "Si", "guest": "Hf", "share": 0.2, "nitrogen": 0}, "what": "one periodic stack of amorphous Si₀.₈Hf₀.₂O₂ and monolayer MoS₂, with two interfaces", "formula": "Hf8Mo12H8O84S24Si32", "method": "A stack is periodic, with one perfect trigonal prismatic sheet of 12 formula units between the two faces of a film of the insulator. The film was melted and quenched alone by the learned potential PET-MAD, with every mass set to 25 u, and four hydrogens on each face, which extra anions balance (two H₂O in an oxide). Restraints kept it within 21 Å, the anions apart, and each hydrogen on an anion near its face. That potential, with D3's dispersion, laid the sheet on the film and set the stack's height. Then r²SCAN+rVV10 relaxed its atoms for up to about eight steps at Γ, and r²SCAN at one other k-point lined up the sheet and the film's middle by the potentials at their atoms. The insulator's edges are medians over 6 cells of the glass alone, which PET-MAD quenched and r²SCAN relaxed. They are from PBE0 with 1/ε∞ of exact exchange, in one snapshot of PET-MAD's zero-point and 300 K vibrations. The sheet is cut from the 2H crystal, as r²SCAN+rVV10 relaxes that. Its edges are the free sheet's in HSE06, each moved as spin–orbit coupling moves r²SCAN's. The code is our DFT code, but for the crystal, the spin–orbit shifts and the glass's ε∞, which are VASP's.", "check_against_measurements": {"summary": "This method failed its check, against 20 barriers for holes by photoemission on MoS₂ and WS₂ of one or more layers. A change of insulator was 1.31 eV off (root mean square), where 0.5 was allowed and predicting no change gives 1.28. The values were 1.0 eV off, and the worst, one each of TiO₂ and ZnO, 2.5 eV. Three changes of channel on silica were 0.95 eV off, against 0.57. Six conduction edges by internal photoemission were from 0.4 eV too low to 1.4 eV too high. These figures are from before hydrogen was tethered to the anions in the melt. The channel's gap, which the barrier for electrons subtracts, is unchecked, as are the density, the permittivity and the bonds.", "properties": {}}, "caveats": ["The barriers rest on the dipoles of the film's faces, which the potential and the assumed amount of hydrogen set, and the standard errors leave that out. The potential feels no long-range field, and nothing keeps a film unpolarised. So a stack's barriers are for the film's middle, between faces whose own can differ by 2 eV. An insulator that is grown on a sheet may meet it quite differently, and its screening of the sheet's gap isn't included.", "A stack has a gap if r²SCAN gives it over 0.3 eV at its one k-point. The others are averaged in, and the mean is unsound if they are the majority.", "By our own rule, a cell is partly crystallised if its cations' strongest Bragg peak is over half a perfect crystal's. Glassy ones have 0.15 to 0.4 of it, and some lie between.", "The hybrid's gaps of these glasses can miss those of real films by about 2 eV either way. Silica's is 9.9 eV against a measured 8.9 (Afanas'ev and Stesmans, 2000).", "The quick quench leaves defects in some films, such as molecules of water, or silicon with under four anions."], "against_photoemission": "This very pair wasn't compared. In the check's SiO₂ on monolayer MoS₂, the insulator's conduction edge over the channel's valence edge is 1.41 eV above one group's measured value. In the check's SiO₂ on multilayer MoS₂, the insulator's conduction edge over the channel's valence edge is 0.97 eV above one group's measured value. This design may miss by another amount.", "this_stack": {"electron_barrier_ev": 3.304, "hole_barrier_ev": 3.564, "r2scan_gap_at_one_k_point_ev": 2.123}, "mean_of_all_stacks": {"electron_barrier_ev": 3.013, "hole_barrier_ev": 3.854, "percent_with_a_gap": 100.0}, "partly_crystallised": false, "strongest_bragg_peak_of_the_cations": 0.238, "closest_pair_across_without_hydrogen": {"atoms": "S–O", "angstrom": 2.99}, "hydrogens_on_no_anion": 0, "oxygens_with_two_or_more_hydrogens": 0, "silicons_with_under_four_anions": 0, "quench_ps": 13.8, "structure_from_learned_potential": {"lattice_angstrom": [[11.0, 0.0, 0.0], [-5.5, 9.526, 0.0], [0.0, 0.0, 27.622]], "sites_fractional": [["Mo", 0.1668, 0.6674, 0.0517], ["S", 0.8329, 0.3341, 0.9954], ["S", 0.8329, 0.3346, 0.1078], ["Mo", 0.3337, 0.0008, 0.052], ["S", 0.0002, 0.6683, 0.9956], ["S", 1.0, 0.6672, 0.1081], ["Mo", 0.1659, 0.1678, 0.0512], ["S", 0.8342, 0.835, 0.9962], ["S", 0.8329, 0.8347, 0.1083], ["Mo", 0.3326, 0.5014, 0.051], ["S", 0.9988, 0.1674, 0.9953], ["S", 0.0001, 0.1682, 0.108], ["Mo", 0.4996, 0.8336, 0.0516], ["S", 0.1654, 0.5007, 0.9952], ["S", 0.1668, 0.501, 0.1078], ["Mo", 0.499, 0.334, 0.0519], ["S", 0.1666, 0.0001, 0.9956], ["S", 0.1671, 0.0024, 0.108], ["Mo", 0.6659, 0.6677, 0.0521], ["S", 0.3333, 0.3346, 0.995], ["S", 0.3314, 0.3355, 0.1069], ["Mo", 0.833, 0.001, 0.052], ["S", 0.5004, 0.6681, 0.9952], ["S", 0.4985, 0.6671, 0.1077], ["Mo", 0.6665, 0.1673, 0.0517], ["S", 0.3336, 0.8343, 0.9958], ["S", 0.3337, 0.8343, 0.1081], ["Mo", 0.8332, 0.5007, 0.0517], ["S", 0.4999, 0.1676, 0.9956], ["S", 0.5002, 0.1681, 0.1082], ["Mo", 0.0002, 0.8342, 0.0522], ["S", 0.6657, 0.5011, 0.9961], ["S", 0.6661, 0.5008, 0.1083], ["Mo", 0.9994, 0.3343, 0.0517], ["S", 0.6666, 0.0007, 0.9954], ["S", 0.6653, 0.9998, 0.1078], ["Si", 0.0911, 0.0602, 0.4045], ["Si", 0.7164, 0.5104, 0.5884], ["Si", 0.2448, 0.1042, 0.7707], ["Si", 0.8795, 0.9536, 0.6722], ["O", 0.0236, 0.1893, 0.55], ["O", 0.6433, 0.3609, 0.3672], ["O", 0.095, 0.9466, 0.8672], ["O", 0.6201, 0.5057, 0.2599], ["Si", 0.6962, 0.3132, 0.7408], ["Hf", 0.5334, 0.7758, 0.6616], ["Hf", 0.4482, 0.6147, 0.7693], ["O", 0.5556, 0.9529, 0.4813], ["O", 0.1029, 0.708, 0.8279], ["Si", 0.5199, 0.0599, 0.5103], ["O", 0.418, 0.313, 0.2046], ["O", 0.6911, 0.8436, 0.4353], ["O", 0.1864, 0.6324, 0.2941], ["Si", 0.5704, 0.0941, 0.6173], ["Si", 0.4173, 0.1923, 0.6791], ["O", 0.9483, 0.3425, 0.6682], ["O", 0.9154, 0.7418, 0.2196], ["O", 0.6215, 0.3875, 0.5502], ["O", 0.6097, 0.7197, 0.8114], ["Si", 0.8299, 0.3837, 0.6523], ["O", 0.8333, 0.6787, 0.8174], ["O", 0.6993, 0.2296, 0.6408], ["O", 0.9326, 0.9201, 0.3933], ["O", 0.5312, 0.2316, 0.722], ["O", 0.6295, 0.4969, 0.6373], ["O", 0.8887, 0.9221, 0.5303], ["Si", 0.1349, 0.9001, 0.6892], ["O", 0.1449, 0.8209, 0.7371], ["O", 0.4465, 0.5822, 0.6352], ["O", 0.3347, 0.1748, 0.8806], ["O", 0.9936, 0.9063, 0.6876], ["Si", 0.8666, 0.2948, 0.2415], ["O", 0.0881, 0.4411, 0.4827], ["Si", 0.6753, 0.9816, 0.4415], ["O", 0.4723, 0.9995, 0.3211], ["O", 0.5557, 0.2467, 0.2692], ["O", 0.0317, 0.3416, 0.239], ["O", 0.7232, 0.823, 0.6788], ["O", 0.2651, 0.4521, 0.3369], ["O", 0.0102, 0.762, 0.533], ["Si", 0.4893, 0.3462, 0.2581], ["O", 0.7047, 0.6367, 0.3865], ["O", 0.1259, 0.5677, 0.3752], ["O", 0.1157, 0.5742, 0.749], ["O", 0.8933, 0.0824, 0.7043], ["Si", 0.3092, 0.3334, 0.3478], ["O", 0.3035, 0.0238, 0.8043], ["O", 0.4103, 0.7345, 0.3523], ["Si", 0.9973, 0.04, 0.5691], ["O", 0.1877, 0.8599, 0.6428], ["O", 0.4383, 0.4067, 0.3861], ["O", 0.3575, 0.9906, 0.5248], ["O", 0.8141, 0.1262, 0.4546], ["O", 0.0395, 0.3039, 0.7513], ["Hf", 0.6242, 0.2013, 0.3266], ["O", 0.1079, 0.1857, 0.8541], ["O", 0.993, 0.43, 0.8259], ["O", 0.0884, 0.154, 0.4483], ["O", 0.1116, 0.7305, 0.4474], ["O", 0.8019, 0.2486, 0.2961], ["O", 0.7602, 0.6588, 0.5627], ["O", 0.1292, 0.0191, 0.5772], ["Si", 0.2597, 0.5937, 0.3405], ["Si", 0.0993, 0.4427, 0.7839], ["Si", 0.7926, 0.7838, 0.4182], ["O", 0.5897, 0.2082, 0.481], ["O", 0.8564, 0.928, 0.8395], ["O", 0.3626, 0.4262, 0.8741], ["O", 0.1858, 0.6935, 0.553], ["Si", 0.2597, 0.7593, 0.8556], ["Si", 0.4589, 0.8988, 0.3652], ["O", 0.3175, 0.2633, 0.7925], ["Si", 0.7526, 0.754, 0.8392], ["O", 0.3664, 0.3104, 0.2969], ["O", 0.3077, 0.9045, 0.885], ["O", 0.278, 0.6547, 0.8907], ["Si", 0.023, 0.0204, 0.8356], ["O", 0.7128, 0.6974, 0.8952], ["O", 0.5381, 0.9441, 0.6373], ["Si", 0.1784, 0.727, 0.7722], ["O", 0.6052, 0.1005, 0.5613], ["Hf", 0.0527, 0.5951, 0.5003], ["O", 0.3306, 0.7809, 0.801], ["Hf", 0.1965, 0.8759, 0.5681], ["O", 0.6183, 0.9972, 0.3878], ["Hf", 0.0006, 0.2397, 0.4844], ["Hf", 0.871, 0.5211, 0.8321], ["O", 0.814, 0.4916, 0.8983], ["Si", 0.8696, 0.7685, 0.5227], ["Si", 0.2638, 0.0128, 0.8625], ["Si", 0.1912, 0.8518, 0.4086], ["O", 0.7634, 0.2095, 0.7392], ["O", 0.1751, 0.1805, 0.3621], ["O", 0.7888, 0.1598, 0.2052], ["Si", 0.6723, 0.3747, 0.495], ["O", 0.2647, 0.0761, 0.7111], ["O", 0.1237, 0.7987, 0.3543], ["O", 0.9191, 0.577, 0.314], ["O", 0.259, 0.4895, 0.7992], ["O", 0.0772, 0.0308, 0.7793], ["O", 0.8413, 0.4568, 0.4977], ["O", 0.4371, 0.7393, 0.7225], ["O", 0.8326, 0.7289, 0.4667], ["O", 0.9037, 0.0068, 0.6179], ["O", 0.844, 0.4229, 0.2224], ["O", 0.5083, 0.5259, 0.7206], ["O", 0.3818, 0.3113, 0.6638], ["O", 0.7891, 0.437, 0.7019], ["Hf", 0.8209, 0.568, 0.2537], ["Si", 0.6046, 0.4644, 0.3979], ["Si", 0.0754, 0.6434, 0.3338], ["O", 0.3545, 0.8949, 0.4068], ["O", 0.4345, 0.1117, 0.6337], ["Si", 0.4909, 0.4817, 0.6634], ["O", 0.6178, 0.4453, 0.4553], ["O", 0.8491, 0.4911, 0.6088], ["O", 0.1876, 0.9939, 0.4192], ["O", 0.7108, 0.3778, 0.7936], ["Si", 0.9088, 0.2327, 0.7141], ["Si", 0.2806, 0.2706, 0.8508], ["H", 0.0953, 0.4328, 0.2525], ["H", 0.3177, 0.2717, 0.2046], ["H", 0.9651, 0.8361, 0.2083], ["H", 0.6891, 0.1203, 0.2024], ["H", 0.4125, 0.4314, 0.9036], ["H", 0.6644, 0.7326, 0.9146], ["H", 0.2758, 0.5718, 0.8776], ["H", 0.7726, 0.5431, 0.9123]]}, "structure_after_r2scan": {"lattice_angstrom": [[11.0, 0.0, 0.0], [-5.5, 9.526, 0.0], [0.0, 0.0, 27.622]], "sites_fractional": [["Mo", 0.2121, 0.6859, 0.0531], ["S", 0.8787, 0.3525, 0.9971], ["S", 0.8792, 0.3521, 0.1102], ["Mo", 0.3793, 0.0199, 0.0535], ["S", 0.045, 0.6854, 0.9967], ["S", 0.0466, 0.6859, 0.1099], ["Mo", 0.2116, 0.186, 0.0527], ["S", 0.879, 0.8527, 0.9974], ["S", 0.8797, 0.8534, 0.1103], ["Mo", 0.3782, 0.5196, 0.053], ["S", 0.0443, 0.1855, 0.9965], ["S", 0.046, 0.1861, 0.11], ["Mo", 0.5454, 0.8532, 0.0534], ["S", 0.2109, 0.5184, 0.9967], ["S", 0.212, 0.5193, 0.1098], ["Mo", 0.545, 0.3522, 0.0538], ["S", 0.2122, 0.0184, 0.9968], ["S", 0.2124, 0.0203, 0.1098], ["Mo", 0.7122, 0.6864, 0.0541], ["S", 0.3798, 0.3533, 0.9965], ["S", 0.3772, 0.3534, 0.1091], ["Mo", 0.8789, 0.0196, 0.0536], ["S", 0.5461, 0.6871, 0.9972], ["S", 0.5442, 0.6859, 0.1101], ["Mo", 0.7121, 0.1863, 0.0536], ["S", 0.3791, 0.8532, 0.9969], ["S", 0.3785, 0.8526, 0.11], ["Mo", 0.8792, 0.519, 0.0538], ["S", 0.5458, 0.1865, 0.997], ["S", 0.5458, 0.1864, 0.1105], ["Mo", 0.0458, 0.8524, 0.0535], ["S", 0.7117, 0.5198, 0.9983], ["S", 0.7119, 0.5187, 0.1108], ["Mo", 0.0451, 0.3522, 0.0535], ["S", 0.7124, 0.0199, 0.9969], ["S", 0.7116, 0.0192, 0.11], ["Si", 0.0803, 0.065, 0.4007], ["Si", 0.6972, 0.5014, 0.5891], ["Si", 0.2277, 0.0989, 0.7706], ["Si", 0.8734, 0.9615, 0.6701], ["O", 0.0061, 0.1923, 0.5441], ["O", 0.6377, 0.3662, 0.3723], ["O", 0.0832, 0.9393, 0.867], ["O", 0.606, 0.4972, 0.2455], ["Si", 0.6789, 0.3081, 0.7426], ["Hf", 0.5195, 0.7761, 0.655], ["Hf", 0.441, 0.6273, 0.7679], ["O", 0.5482, 0.9614, 0.4802], ["O", 0.0937, 0.7058, 0.8247], ["Si", 0.5087, 0.0666, 0.5086], ["O", 0.4025, 0.2559, 0.2076], ["O", 0.6742, 0.8524, 0.4293], ["O", 0.1746, 0.631, 0.29], ["Si", 0.5483, 0.0905, 0.6153], ["Si", 0.4013, 0.1916, 0.6807], ["O", 0.9281, 0.3307, 0.6696], ["O", 0.9114, 0.6805, 0.2149], ["O", 0.6006, 0.3814, 0.5505], ["O", 0.5987, 0.715, 0.8121], ["Si", 0.8083, 0.3689, 0.6531], ["O", 0.8231, 0.6755, 0.8192], ["O", 0.6798, 0.2109, 0.6439], ["O", 0.9197, 0.925, 0.3921], ["O", 0.5132, 0.2254, 0.7238], ["O", 0.6098, 0.4887, 0.6378], ["O", 0.8615, 0.9172, 0.5422], ["Si", 0.1168, 0.8981, 0.6881], ["O", 0.1337, 0.8158, 0.7339], ["O", 0.4264, 0.5762, 0.635], ["O", 0.3222, 0.1682, 0.8798], ["O", 0.9721, 0.8984, 0.6898], ["Si", 0.8706, 0.2594, 0.2524], ["O", 0.0742, 0.4481, 0.4782], ["Si", 0.6617, 0.9907, 0.438], ["O", 0.4516, 0.0116, 0.3198], ["O", 0.5894, 0.2788, 0.2753], ["O", 0.0378, 0.3193, 0.2585], ["O", 0.7167, 0.833, 0.6609], ["O", 0.2668, 0.4608, 0.3322], ["O", 0.9938, 0.767, 0.5317], ["Si", 0.4852, 0.3371, 0.2565], ["O", 0.6945, 0.6414, 0.3879], ["O", 0.1205, 0.5691, 0.3718], ["O", 0.1073, 0.5702, 0.7451], ["O", 0.8608, 0.0662, 0.7082], ["Si", 0.3049, 0.3388, 0.3453], ["O", 0.2888, 0.018, 0.8028], ["O", 0.4021, 0.7441, 0.3463], ["Si", 0.9939, 0.0535, 0.5684], ["O", 0.1664, 0.8654, 0.6395], ["O", 0.4283, 0.4113, 0.3858], ["O", 0.346, 0.9926, 0.5224], ["O", 0.8037, 0.1342, 0.4493], ["O", 0.0261, 0.2959, 0.7506], ["Hf", 0.6203, 0.2027, 0.3336], ["O", 0.0928, 0.178, 0.8551], ["O", 0.9855, 0.4306, 0.8227], ["O", 0.0789, 0.1569, 0.4455], ["O", 0.0821, 0.7293, 0.4435], ["O", 0.7891, 0.2191, 0.3046], ["O", 0.7447, 0.6507, 0.5638], ["O", 0.1271, 0.0322, 0.5679], ["Si", 0.2536, 0.5984, 0.3361], ["Si", 0.0909, 0.4395, 0.781], ["Si", 0.7788, 0.7919, 0.4176], ["O", 0.5754, 0.2131, 0.4783], ["O", 0.8424, 0.9221, 0.8417], ["O", 0.3424, 0.4174, 0.8755], ["O", 0.1699, 0.6968, 0.5494], ["Si", 0.2496, 0.7547, 0.8526], ["Si", 0.4385, 0.9034, 0.3613], ["O", 0.3003, 0.2573, 0.7927], ["Si", 0.7401, 0.7485, 0.8412], ["O", 0.3709, 0.3116, 0.2972], ["O", 0.2988, 0.8992, 0.8822], ["O", 0.2675, 0.6503, 0.8876], ["Si", 0.0086, 0.0131, 0.8367], ["O", 0.6998, 0.6903, 0.8966], ["O", 0.4997, 0.9309, 0.6294], ["Si", 0.1668, 0.7219, 0.7689], ["O", 0.5935, 0.1128, 0.5599], ["Hf", 0.0348, 0.5977, 0.4972], ["O", 0.3202, 0.774, 0.7975], ["Hf", 0.1823, 0.8799, 0.5648], ["O", 0.5972, 0.0089, 0.3859], ["Hf", 0.9905, 0.2466, 0.4789], ["Hf", 0.862, 0.5186, 0.832], ["O", 0.8189, 0.4817, 0.8986], ["Si", 0.8504, 0.7711, 0.5259], ["Si", 0.252, 0.0067, 0.8613], ["Si", 0.1675, 0.8458, 0.4035], ["O", 0.7476, 0.2059, 0.7426], ["O", 0.1663, 0.1881, 0.3593], ["O", 0.8155, 0.1186, 0.219], ["Si", 0.6548, 0.3776, 0.495], ["O", 0.2463, 0.0723, 0.7107], ["O", 0.0993, 0.7883, 0.3495], ["O", 0.8999, 0.5512, 0.3119], ["O", 0.2517, 0.4886, 0.7952], ["O", 0.0605, 0.0232, 0.78], ["O", 0.8238, 0.46, 0.4979], ["O", 0.4483, 0.7587, 0.7194], ["O", 0.8125, 0.7467, 0.4694], ["O", 0.9465, 0.0563, 0.6239], ["O", 0.8441, 0.3753, 0.2247], ["O", 0.5002, 0.5339, 0.7206], ["O", 0.3643, 0.3112, 0.6679], ["O", 0.769, 0.4269, 0.7019], ["Hf", 0.7947, 0.5112, 0.2502], ["Si", 0.5934, 0.4698, 0.3997], ["Si", 0.0592, 0.6338, 0.3295], ["O", 0.3295, 0.8828, 0.4036], ["O", 0.4193, 0.1167, 0.6337], ["Si", 0.4751, 0.4808, 0.6644], ["O", 0.6005, 0.4539, 0.4578], ["O", 0.8252, 0.4744, 0.6092], ["O", 0.1745, 0.9942, 0.4126], ["O", 0.6966, 0.3775, 0.7947], ["Si", 0.8888, 0.2229, 0.7162], ["Si", 0.2652, 0.2633, 0.8512], ["H", 0.0947, 0.4199, 0.2614], ["H", 0.3019, 0.2117, 0.209], ["H", 0.9073, 0.7537, 0.1976], ["H", 0.7179, 0.0491, 0.2213], ["H", 0.3822, 0.42, 0.907], ["H", 0.6477, 0.7198, 0.9167], ["H", 0.258, 0.5626, 0.8762], ["H", 0.7685, 0.5143, 0.9185]]}, "definitions": "The barrier for holes is the channel's valence edge less the insulator's, and that for electrons is the insulator's conduction edge less the channel's. By our own rule, the glass's valence edge passes over one filled level for every 20 anions, which in oxides usually puts it 0.2 to 0.7 eV under the highest, and with nitrogen can put it further. Its conduction edge passes over up to as many empty levels that are spread over fewer than ten atoms.", "run_times": ["r²SCAN and HSE06 on the channel in our DFT code, 2 runs (3 to 12 atoms): 8 to 30 s each on 16 vCPUs (AMD EPYC, Intel Xeon).", "melt, quench and vibrations of the glass with PET-MAD, 6 runs (105 atoms): 878 to 936 s each on 4 vCPUs (Intel Xeon).", "r²SCAN relaxation of the glass in our DFT code, 6 runs (105 atoms): 92 to 231 s each on 16 vCPUs (AMD EPYC, Intel Xeon).", "levels of the glass in our DFT code, once with HSE06 and twice with dielectric-dependent PBE0, 6 runs (105 atoms): 227 to 608 s each on 16 vCPUs (AMD EPYC, Intel Xeon).", "melt and quench of the film with PET-MAD, 16 runs (132 atoms): 794 to 2,226 s each on 4 vCPUs (AMD EPYC, Intel Xeon).", "relaxation of the sheet on the film with PET-MAD and D3, 16 runs (168 atoms): 414 to 734 s each on 4 vCPUs (AMD EPYC).", "r²SCAN+rVV10 relaxation of the stack in our DFT code, 16 runs (168 atoms): 65 to 199 s each on 16 vCPUs (AMD EPYC, Intel Xeon)."]}